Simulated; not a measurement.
{"formula": "ScCoNiSi2", "space_group": "I-4m2", "property": "band gap", "method": {"name": "HSE06, without phonons or spin–orbit coupling", "program": "dft", "known_error": "In our tests HSE06 closed several narrow gaps, of up to 0.3 eV, and an optical one of 0.75 eV. A zero can also be false where the real crystal has a lower symmetry."}, "notes": ["The remaining notes are on the crystal's structure and ground state.", "r²SCAN puts the magnetic metals Cr, Fe and Co too low in energy beside many of their compounds, so one that has been made can seem unstable, most of all where that element is among its competing phases.", "r²SCAN can give a metal moments that are too large, or that the real one lacks, and can choose the wrong order."], "structure": {"cell": {"a": 3.791, "c": 9.511}, "sites": [["Sc", "2a", 0, 0, 0], ["Co", "2c", 0, 0.5, 0.25], ["Ni", "2d", 0, 0.5, 0.75], ["Si", "4e", 0, 0, 0.3767]], "relaxed_in": "r²SCAN", "starting_structure": "a calculated one from the Alexandria database"}, "values": {"band_gap_eV": 0.0}, "ground_state": {"method": "r²SCAN", "program": "dft", "energy_above_hull_meV_per_atom": 1, "band_gap_eV": 0.0, "magnetic_order": "ferromagnetic"}, "notes_on_the_results": {"notes": ["Neither spin has a gap at the Fermi level in HSE06."]}, "run_times": {"this_property": ["HSE06 single point with band energies (5 atoms, 243 k-points, bands at 9 k-points, spin-polarised): 34 s on 16 vCPUs (AMD EPYC).", "HSE06 single point (5 atoms, 243 k-points, spin-polarised): 19 s on 16 vCPUs (AMD EPYC).", "Together these used 14 vCPU-minutes."]}}